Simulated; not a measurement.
{"film": "amorphous In–Zn oxide (In:Zn = 1:3)", "defect": "an oxygen vacancy", "series": "Oxygen vacancies in amorphous In–Zn oxide (In:Zn = 1:3), from site to site", "method": "Plane-wave PAW DFT in our DFT code, at the one k-point (¼, ¼, ¼) and at the film's own fixed lattice. r²SCAN found the structures, with the middle of a smooth cutoff at 330 eV in the searches and then at 540 eV. HSE06, DD-PBE0 and HISS are single points at those structures, at 510 eV. DD-PBE0 has 1/ε∞ = 0.252 of exact exchange, by the film's calculated ε∞, and HISS is a double range-separated hybrid. An even number of electrons was relaxed without spin, and then tested for a lower magnetic state in r²SCAN, but in the hybrids only at saddles with a narrow gap. \"HSE06, relaxed\" is no single point, but has each structure converged again in HSE06. At each charge DFT relaxed starting structures about the site, and for a full shell that stayed there a learned potential proposed more. The lowest form at the site was taken, which needn't be the lowest in the cell. Where hops were searched, it then settled, step by step, into any lower minimum that it reaches with its electrons kept, either over less than 0.2 eV or, if that minimum is no hop away, by a way no higher than its lowest hop. Values are for the settled form unless they say otherwise. A vacancy lies at that O site of the perfect film which is left over when all O are matched to those by the least movement, so it can move while trapped electrons stay on some of the same metals. An ionised one often settles at another site, and its main level then includes that move. Annealing, which wasn't done, would let an ionised one find lower sites and the glass close up further about it, and so raise its levels. A formation energy has the Fermi level at the conduction edge, counts O from ½O₂ and H from ½H₂ at rest, and has Kumagai and Oba's correction for a charge's images. A level (q/q′) is the Fermi level at which those charges tie. Levels are counted from the same method's conduction edge in the perfect cell, with its atoms at rest, so a negative one is in the gap and a positive one in the band. That edge is at Γ, from a 2×2×2 mesh. Electrons that spread over more than a quarter of the atoms are the band's, and give no value. Atoms' shares and charges, lengths and harmonic wavenumbers are r²SCAN's. A free energy adds the ideal gas and three modes for each atom that comes or goes, and no other change in the film's vibrations or edges. To see whether the glass itself had relaxed, each full shell's form was undone, with any missing O put back in the best of up to 25 holes. A form one hop away wasn't, and may include such a gain. It's the end of one of the lowest few hops, and others may end lower. In, Ga and Zn count as bonded to O within 2.65, 2.35 and 2.5 Å, and to H within 2.45, 2.2 and 2.25. A bond to O is broken or made if it passes that by 0.15 Å on both sides. Coordinates are in Å from the O, the vacant site, the H or the middle of two H.", "film's_making": "The film is modelled by 7 cubic, periodic and stoichiometric cells of 153 atoms, with no surface and no hydrogen of their own. A learned potential cooled each from a melt, at 30 K/ps from 1,900 to 700 K, at no pressure. Most compositions were cooled more slowly, but those like this one then tend to crystallise. 3 more of this film's cells were dropped for beginning to crystallise. r²SCAN relaxed the cells to zero pressure, though a cube keeps a shear stress of about 1 GPa, and aged them: it put a vacancy (neutral, and +2) or a proton at each O, or a hydride beside each metal atom, relaxed, undid that and relaxed again, and kept any form that was over 0.04 eV lower with no O–O or metal–metal bond. A wider search can still find lower ones. A sputtered or ALD film isn't made so, and its structure may differ.", "known_errors": "At 34 sites r²SCAN's search was repeated with twice the effort and another seed. Of their 60 forms, 49 kept their energy within 0.05 eV. Seven came out lower, by up to 0.4 eV (about 30% of r²SCAN's gap), and four higher, by up to 0.75. Forms in five compositions were relaxed again in cells eight times as large, in r²SCAN at the lower cutoff and with no new search. Some bare vacancies then gave their electrons to the band, and fell by 0.4 to 1.5 eV (30% of r²SCAN's gap or more), so the small cell can hold forms that a film wouldn't. They were all three neutral ones whose filled level lay within 0.3 eV of the conduction edge, three of 13 from there to 0.7, and seven of nine at +1 within 0.6, but none of 13 deeper forms. With electrons kept at the defect, 39 levels moved by 0.05 eV (root mean square; 4% of that gap), and 81 formation energies by 0.06, but 20 others, in which more than five atoms move over 0.5 Å, by 0.18 (15%). At the same structures, 16 r²SCAN levels differed in VASP by 0.04 eV, and 40 formation energies by 0.07 (root mean squares; 3 and 5% of the gap). From each method's conduction edge, 29 levels lay on average 0.57 eV higher in r²SCAN than in the RPA with G₀W₀'s edge, and 0.40 higher in HSE06 (19 and 14% of G₀W₀'s gap). DD-PBE0's and HISS's differed from the RPA's by 2 and 5% of it (root mean squares), though their gaps are 17% wider. Where the ionised vacancy barely stays at its site, how far it settles depends on the search. ", "lab_check": "We found no measured thermodynamic level or formation energy of this defect in an amorphous film, so those and their trends with composition are unchecked. In crystalline ZnO, each method makes the vacancy deep, with no stable +1 charge, as is observed. Its filled level's depth there was 32% (1.0 eV) less than its absorption peak's energy in HSE06, which misses our bar of 0.8 eV, and 9 to 11% less in DD-PBE0 and HISS. With no bar set, 53 neutral vacancies' filled levels in amorphous InGaZnO₄ were compared with the mean optical depths of states in two sorts of transistor, which were put down to vacancies only by comparison with DFT. On average HSE06's were 17 and 31% too shallow, DD-PBE0's 36 and 13% too deep, and HISS's within 15%. HSE06's gap of amorphous InGaZnO₄ is 21% under measured ones, and DD-PBE0's and HISS's are 8 to 9% over.", "cell": {"atoms": "In18 Zn54 O81", "side_Å": 12.35, "film's_density_g/cm³": 6.03}, "site": "cell 1, site 94 (In2Zn), an O that was chosen at random, apart from its cell's others", "that_O_in_the_perfect_film": {"its_metals_(and_how_many_O_each_has)": "Zn at 1.92 Å (4 O), In at 2.09 Å (6 O), In at 2.15 Å (5 O)", "Bader_charge_e": -1.3, "electron's_potential_energy_over_the_mean_at_O_eV": 0.61, "atoms_within_3.5_Å_xyz": "O 0.00 0.00 0.00; Zn 1.03 0.17 -1.61; In -0.97 1.52 1.05; In 0.23 -1.29 1.71; Zn -0.82 -2.08 -1.15; O -1.65 -0.48 2.20; O 0.05 -1.15 -2.61; O 0.79 1.45 2.34; O 2.26 -0.97 1.57; Zn 2.39 1.06 1.40; O -0.18 -2.97 0.52; O 1.21 2.10 -1.94; O -2.60 -1.67 -0.44; O -2.95 1.35 0.28; Zn -3.14 0.02 -1.25; O 2.85 -0.77 -1.68; O -0.84 3.36 -0.36"}, "cell's_gap_eV": {"r²SCAN": 0.95, "HSE06": 2.07, "DD-PBE0": 2.78, "HISS": 2.97, "HSE06, relaxed": 2.12}, "calculated_static_permittivity_in_the_correction": 13.3, "charges": [{"charge": "+2", "starting_structures": "28, of which 1 went to another place or bonding", "film's_change": {"furthest_move": "O by 1.09 Å", "move_over_0.5_Å": "1 O and 1 In", "bonds_made": "1 In–O"}, "atoms_within_3.5_Å_xyz": "In -1.07 1.61 1.27; Zn 1.11 0.17 -2.06; O -1.38 -0.39 2.09; In 0.17 -1.85 1.98; O 2.06 -0.96 1.55; Zn -0.90 -2.27 -1.29; O -0.09 -1.12 -2.60; O 0.76 1.56 2.27; Zn 2.35 1.03 1.39; O 0.07 -2.94 0.22; O 1.18 2.05 -1.92; O -2.54 -1.64 -0.48; O -2.89 1.33 0.30; Zn -3.13 0.02 -1.30; O 2.82 -0.77 -1.73; O -0.81 3.31 -0.31", "formation_energy_eV": {"r²SCAN": 2.74, "HSE06": 3.0, "DD-PBE0": 3.64, "HISS": 4.07, "HSE06, relaxed": 3.06}, "of_which_the_images'_correction_in_r²SCAN_eV": 0.43, "a_lower_form_one_hop_away": {"hop": "the vacancy moves", "barrier_in_r²SCAN_eV": 0.31, "formation_energy_eV": {"r²SCAN": 2.52, "HSE06": 2.7, "DD-PBE0": 3.34, "HISS": 3.76, "HSE06, relaxed": 2.75}}}, {"charge": "+1", "starting_structures": "3, of which 3 gave electrons to the conduction band", "no_form": "r²SCAN found none here, and the hybrids weren't tried."}, {"charge": "0", "starting_structures": "37, of which 9 gave electrons to the conduction band", "trapped_electrons": {"of_the_highest_filled_level": "Zn with 3 O has 16% (and gains 0.40 e), In with 5 O has 15% (and gains 0.53 e)", "closest_of_those_metals": "Zn–In at 3.07 Å, against 3.59 in the perfect film"}, "film's_change": {"furthest_move": "Zn by 0.32 Å"}, "atoms_within_3.5_Å_xyz": "Zn 0.88 0.21 -1.34; In -0.82 1.46 0.90; In 0.28 -1.36 1.81; Zn -0.85 -2.23 -1.18; O -1.56 -0.51 2.14; O 0.01 -1.09 -2.48; O 0.83 1.40 2.35; O 2.25 -0.92 1.53; O -0.15 -2.96 0.52; Zn 2.46 1.13 1.42; O 1.20 2.08 -1.91; O -2.57 -1.65 -0.47; O -2.87 1.34 0.25; O 2.77 -0.73 -1.64; Zn -3.12 0.04 -1.30", "trapped_electrons'_Kohn–Sham_level_eV": {"r²SCAN": -0.03, "HSE06": -0.47, "DD-PBE0": -1.11, "HISS": -0.83, "HSE06, relaxed": -0.67}, "formation_energy_eV": {"r²SCAN": 3.61, "HSE06": 3.42, "DD-PBE0": 3.45, "HISS": 3.96, "HSE06, relaxed": 3.41}}], "level_(+2/0)_from_the_conduction_edge_eV": {"r²SCAN": 0.43, "HSE06": 0.21, "DD-PBE0": -0.09, "HISS": -0.05, "HSE06, relaxed": 0.18}, "that_level_with_the_lower_forms_one_hop_away_eV": {"r²SCAN": 0.54, "HSE06": 0.36, "DD-PBE0": 0.06, "HISS": 0.1, "HSE06, relaxed": 0.33}, "stable_charge_at_the_conduction_edge,_before_any_hop": {"r²SCAN": "+2", "HSE06": "+2", "DD-PBE0": "0", "HISS": "0", "HSE06, relaxed": "+2"}, "those_methods_agree_on_it": false, "notes": ["At charge 0, in r²SCAN, the highest filled level lies over the conduction edge or within 0.3 eV of it, so in a larger cell the band may take its electrons.", "At charge 0, r²SCAN's search found a way under 0.2 eV high on which it gives electrons to the conduction band.", "In DD-PBE0 and HISS, the other charge is the stable one after that hop."], "note_on_the_runs": "A run of rough relaxations has up to four, with the time of all and the steps of the longest.", "run_times": ["rough r²SCAN relaxations of a search, in our DFT code, 23 runs (152 to 153 atoms): 39 to 425 s each on 8 vCPUs (AMD EPYC, Intel Xeon).", "relaxations with a learned potential, and not DFT, 2 runs (152 atoms): 6 s each on one shared H100.", "r²SCAN relaxation and single point, in our DFT code, 2 runs (152 atoms): 197 to 212 s each on 8 vCPUs (AMD EPYC).", "single points in HSE06, DD-PBE0, HISS, with the search for lower states, in our DFT code, 3 runs (152 to 153 atoms): 33 to 46 s each on one H200.", "HSE06 relaxation and single point, in our DFT code, 3 runs (152 to 153 atoms): 18 to 22 s each on one H200.", "the molecule O₂ in each method, in our DFT code (2 atoms): 72 s on one H200.", "r²SCAN force constants by finite differences, in our DFT code (153 atoms): 222 s on 8 vCPUs (AMD EPYC).", "r²SCAN relaxation and single point, in our DFT code (153 atoms): 15 s on one H200.", "single points in r²SCAN, HSE06, DD-PBE0, HISS, with the search for lower states, in our DFT code (153 atoms): 107 s on one H200.", "single points in HSE06, with the search for lower states, in our DFT code (153 atoms): 33 s on one H200."]}